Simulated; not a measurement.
{"material": "Os(0001) on V-ended V₂AlC(0001) (211 MAX structure)", "family": "metal films on ceramics with which they would react", "design": {"metal": "Os(0001)", "substrate": "V2AlC(0001):V"}, "interface": "Os(0001) on V-ended V₂AlC(0001) (211 MAX structure)", "metal_structure": "hcp", "model": "A clean film on a clean face, at 0 K. It is strained to a common cell with at least six of its atoms to a layer, and never to a smaller one or a multiple of that, even where the two lattices match, so it usually meets the face at many different sites. The work of adhesion is the work to part them, or twice the metal's surface energy if that is less. The contact angle follows from it by the Young–Dupré equation.", "method": "r²SCAN+rVV10 with PAW at 450 eV, in the DFT code. The learned potential PET-MAD searched for the face's reconstruction and the film's placing, and DFT relaxed the lowest that it found, with the ceramic's lower half held and the film's outer layers rigid. There is no dipole correction. Each material's crystal and surface energy, and an insulator's band edges, were calculated once beforehand, and aren't among this design's timed runs.", "check_against_measurements": {"summary": "This method failed its check. On 45 pairs that would react, changes in the work of adhesion were 1.3 J/m² from those of liquid drops, mostly read at second hand, where 0.45 was allowed and predicting none gives 0.94. Under half of the large changes had the right sign. The drops' works were divided by 0.78, for temperature. A real drop lies on the products of its reaction, while this film lies on the unreacted crystal. The angle was not scored, and the height and any barrier are unchecked.", "properties": {}}, "warnings": ["This face's ending names its highest atoms, or an ionic crystal's highest cation, which needn't make up its whole outer plane."], "work_of_adhesion_J_per_m2": 6.37, "work_to_part_J_per_m2": 6.37, "work_to_part_before_sides_relax_J_per_m2": 6.77, "work_to_part_by_PET_MAD_J_per_m2": 5.9, "given_back_as_sides_relax_J_per_m2": {"film": 0.21, "ceramic": 0.19}, "contact_angle_degrees": 42, "metal_surface_energy_J_per_m2": 3.64, "ceramic_surface_energy_mean_of_both_faces_J_per_m2": 2.72, "first_layer_above_highest_ceramic_atom_angstrom": 2.18, "first_layer_to_nearest_ceramic_atom": {"Os–Al": {"least_angstrom": 6.69, "mean_angstrom": 6.71, "film_atoms": 13, "film_atoms_near_the_least": 13, "near_means_within_angstrom": 0.35}, "Os–V": {"least_angstrom": 2.35, "mean_angstrom": 2.49, "film_atoms": 13, "film_atoms_near_the_least": 13, "near_means_within_angstrom": 0.35}, "Os–C": {"least_angstrom": 3.37, "mean_angstrom": 3.51, "film_atoms": 13, "film_atoms_near_the_least": 13, "near_means_within_angstrom": 0.35}}, "in_the_top_angstrom_of_a_cell_of_the_bare_face": "1 V", "area_angstrom2": 86.2, "film_principal_strains": [0.0134, 0.0134], "angle_as_laid_between_film_shortest_in_plane_bond_and_face_shortest_repeat_degrees": 16.1, "k_mesh": [3, 3, 1], "crystals": ["V₂AlC is indexed in P63/mmc, with a = 2.880 Å, c = 13.098 Å, as DFT relaxed it. It started from the Materials Project's entry mp-1025497, which PET-MAD relaxed first."], "structure_relaxed_by_PET_MAD": {"cell_angstrom": [[-8.64, -4.988, 0.0], [0.0, -9.977, 0.0], [0.0, 0.0, 30.703]], "elements": ["Al", "Al", "Al", "Al", "Al", "Al", "Al", "Al", "Al", "Al", "Al", "Al", "V", "V", "V", "V", "V", "V", "V", "V", "V", "V", "V", "V", "C", "C", "C", "C", "C", "C", "C", "C", "C", "C", "C", "C", "V", "V", "V", "V", "V", "V", "V", "V", "V", "V", "V", "V", "Al", "Al", "Al", "Al", "Al", "Al", "Al", "Al", "Al", "Al", "Al", "Al", "V", "V", "V", "V", "V", "V", "V", "V", "V", "V", "V", "V", "C", "C", "C", "C", "C", "C", "C", "C", "C", "C", "C", "C", "V", "V", "V", "V", "V", "V", "V", "V", "V", "V", "V", "V", "Os", "Os", "Os", "Os", "Os", "Os", "Os", "Os", "Os", "Os", "Os", "Os", "Os", "Os", "Os", "Os", "Os", "Os", "Os", "Os", "Os", "Os", "Os", "Os", "Os", "Os", "Os", "Os", "Os", "Os", "Os", "Os", "Os", "Os", "Os", "Os", "Os", "Os", "Os", "Os", "Os", "Os", "Os", "Os", "Os", "Os", "Os", "Os", "Os", "Os", "Os", "Os"], "positions_angstrom": [[-7.199, -10.809, 5.5], [-5.759, -8.315, 5.5], [-7.199, -5.821, 5.5], [-2.879, -8.315, 5.5], [-4.319, -5.821, 5.5], [-5.759, -3.327, 5.5], [-1.439, -5.821, 5.5], [-2.879, -3.327, 5.5], [-4.319, -10.809, 5.5], [-8.639, -8.315, 5.5], [-1.439, -0.832, 5.5], [-8.639, -13.303, 5.5], [-5.76, -11.639, 7.651], [-4.32, -9.145, 7.651], [-5.76, -6.651, 7.651], [-1.44, -9.145, 7.651], [-2.88, -6.651, 7.651], [-4.32, -4.157, 7.651], [-0.0, -6.651, 7.651], [-1.44, -4.157, 7.651], [-2.88, -11.639, 7.651], [-7.2, -9.145, 7.651], [-0.0, -1.663, 7.651], [-7.2, -14.133, 7.651], [-7.2, -12.471, 8.779], [-5.76, -9.977, 8.779], [-7.2, -7.482, 8.779], [-2.88, -9.977, 8.779], [-4.32, -7.482, 8.779], [-5.76, -4.988, 8.779], [-1.44, -7.482, 8.779], [-2.88, -4.988, 8.779], [-4.32, -2.494, 8.779], [-0.0, -4.988, 8.779], [-1.44, -2.494, 8.779], [-0.0, -0.0, 8.779], [-7.2, -10.808, 9.905], [-5.76, -8.314, 9.905], [-7.2, -5.82, 9.905], [-2.88, -8.314, 9.905], [-4.32, -5.82, 9.905], [-5.76, -3.326, 9.905], [-1.44, -5.82, 9.905], [-2.88, -3.326, 9.905], [-4.32, -10.808, 9.905], [0.0, -3.326, 9.905], [-1.44, -0.831, 9.905], [0.0, -8.314, 9.905], [-5.767, -11.635, 12.072], [-4.327, -9.144, 12.066], [-5.759, -6.648, 12.067], [-1.438, -9.153, 12.071], [-2.88, -6.655, 12.066], [-4.318, -4.149, 12.072], [-0.006, -6.659, 12.072], [-1.446, -4.158, 12.078], [-2.882, -1.658, 12.077], [-7.212, -9.147, 12.072], [0.0, -1.666, 12.078], [-7.195, -4.158, 12.073], [-7.234, -10.815, 14.254], [-5.781, -8.306, 14.245], [-7.181, -5.83, 14.249], [-2.88, -8.333, 14.244], [-4.301, -5.809, 14.246], [-5.745, -3.306, 14.258], [-1.451, -5.835, 14.252], [-2.884, -3.304, 14.259], [-4.33, -10.791, 14.251], [-0.016, -3.341, 14.256], [-1.425, -0.836, 14.258], [0.012, -8.346, 14.257], [-7.202, -12.487, 15.403], [-5.8, -9.937, 15.341], [-7.187, -7.478, 15.364], [-2.902, -9.966, 15.355], [-4.318, -7.478, 15.32], [-5.7, -4.978, 15.344], [-1.459, -7.536, 15.338], [-2.874, -5.0, 15.357], [-4.343, -2.442, 15.399], [-0.037, -5.034, 15.392], [-1.447, -2.49, 15.391], [0.042, -0.015, 15.396], [-5.825, -11.535, 16.484], [-4.372, -9.104, 16.503], [-5.706, -6.624, 16.512], [-1.444, -9.222, 16.523], [-2.879, -6.699, 16.508], [-4.239, -4.101, 16.516], [-0.063, -6.76, 16.497], [-1.455, -4.158, 16.516], [-2.882, -1.626, 16.517], [-7.284, -9.123, 16.511], [0.014, -1.688, 16.506], [-7.097, -4.2, 16.491], [-5.571, -12.092, 18.8], [-7.705, -13.883, 18.794], [-6.996, -16.617, 18.717], [-6.205, -19.33, 18.74], [-9.638, -15.85, 18.728], [-8.93, -18.488, 18.727], [-8.217, -21.123, 18.782], [-11.574, -17.797, 18.74], [-10.953, -20.414, 18.715], [-10.278, -23.045, 18.743], [-13.675, -19.731, 18.754], [-12.93, -22.374, 18.718], [-12.219, -15.089, 18.723], [-6.688, -20.831, 20.897], [-8.738, -12.726, 20.903], [-8.072, -15.461, 20.884], [-7.373, -18.151, 20.881], [-10.712, -14.664, 20.888], [-10.048, -17.373, 20.885], [-9.395, -20.039, 20.885], [-12.684, -16.609, 20.89], [-12.067, -19.308, 20.887], [-11.394, -21.961, 20.9], [-6.086, -13.563, 20.902], [-5.411, -16.249, 20.9], [-13.348, -23.897, 20.9], [-5.619, -12.001, 23.047], [-7.613, -13.92, 23.047], [-6.949, -16.606, 23.047], [-6.284, -19.292, 23.047], [-9.607, -15.838, 23.047], [-8.942, -18.524, 23.047], [-8.278, -21.21, 23.047], [-11.601, -17.757, 23.047], [-10.936, -20.443, 23.047], [-10.272, -23.129, 23.047], [-13.595, -19.676, 23.047], [-12.93, -22.362, 23.047], [-12.266, -15.071, 23.047], [-6.727, -20.827, 25.203], [-8.721, -12.769, 25.203], [-8.056, -15.455, 25.203], [-7.392, -18.141, 25.203], [-10.715, -14.687, 25.203], [-10.05, -17.373, 25.203], [-9.386, -20.059, 25.203], [-12.709, -16.606, 25.203], [-12.044, -19.292, 25.203], [-11.379, -21.978, 25.203], [-6.062, -13.536, 25.203], [-5.398, -16.222, 25.203], [-13.373, -23.896, 25.203]]}, "structure_relaxed_by_DFT": {"cell_angstrom": [[-8.64, -4.988, 0.0], [0.0, -9.977, 0.0], [0.0, 0.0, 30.703]], "elements": ["Al", "Al", "Al", "Al", "Al", "Al", "Al", "Al", "Al", "Al", "Al", "Al", "V", "V", "V", "V", "V", "V", "V", "V", "V", "V", "V", "V", "C", "C", "C", "C", "C", "C", "C", "C", "C", "C", "C", "C", "V", "V", "V", "V", "V", "V", "V", "V", "V", "V", "V", "V", "Al", "Al", "Al", "Al", "Al", "Al", "Al", "Al", "Al", "Al", "Al", "Al", "V", "V", "V", "V", "V", "V", "V", "V", "V", "V", "V", "V", "C", "C", "C", "C", "C", "C", "C", "C", "C", "C", "C", "C", "V", "V", "V", "V", "V", "V", "V", "V", "V", "V", "V", "V", "Os", "Os", "Os", "Os", "Os", "Os", "Os", "Os", "Os", "Os", "Os", "Os", "Os", "Os", "Os", "Os", "Os", "Os", "Os", "Os", "Os", "Os", "Os", "Os", "Os", "Os", "Os", "Os", "Os", "Os", "Os", "Os", "Os", "Os", "Os", "Os", "Os", "Os", "Os", "Os", "Os", "Os", "Os", "Os", "Os", "Os", "Os", "Os", "Os", "Os", "Os", "Os"], "positions_angstrom": [[-7.199, -10.809, 5.5], [-5.759, -8.315, 5.5], [-7.199, -5.821, 5.5], [-2.879, -8.315, 5.5], [-4.319, -5.821, 5.5], [-5.759, -3.327, 5.5], [-1.439, -5.821, 5.5], [-2.879, -3.327, 5.5], [-4.319, -10.809, 5.5], [-8.639, -8.315, 5.5], [-1.439, -0.832, 5.5], [-8.639, -13.303, 5.5], [-5.76, -11.639, 7.651], [-4.32, -9.145, 7.651], [-5.76, -6.651, 7.651], [-1.44, -9.145, 7.651], [-2.88, -6.651, 7.651], [-4.32, -4.157, 7.651], [-0.0, -6.651, 7.651], [-1.44, -4.157, 7.651], [-2.88, -11.639, 7.651], [-7.2, -9.145, 7.651], [-0.0, -1.663, 7.651], [-7.2, -14.133, 7.651], [-7.2, -12.471, 8.779], [-5.76, -9.977, 8.779], [-7.2, -7.482, 8.779], [-2.88, -9.977, 8.779], [-4.32, -7.482, 8.779], [-5.76, -4.988, 8.779], [-1.44, -7.482, 8.779], [-2.88, -4.988, 8.779], [-4.32, -2.494, 8.779], [-0.0, -4.988, 8.779], [-1.44, -2.494, 8.779], [-0.0, -0.0, 8.779], [-7.2, -10.808, 9.905], [-5.76, -8.314, 9.905], [-7.2, -5.82, 9.905], [-2.88, -8.314, 9.905], [-4.32, -5.82, 9.905], [-5.76, -3.326, 9.905], [-1.44, -5.82, 9.905], [-2.88, -3.326, 9.905], [-4.32, -10.808, 9.905], [0.0, -3.326, 9.905], [-1.44, -0.831, 9.905], [0.0, -8.314, 9.905], [-5.765, -11.632, 12.056], [-4.327, -9.142, 12.046], [-5.755, -6.642, 12.046], [-1.43, -9.15, 12.052], [-2.876, -6.654, 12.046], [-4.317, -4.142, 12.053], [-0.002, -6.658, 12.055], [-1.445, -4.155, 12.06], [-2.877, -1.654, 12.06], [-7.21, -9.146, 12.052], [0.004, -1.665, 12.061], [-7.191, -4.153, 12.056], [-7.23, -10.808, 14.215], [-5.777, -8.297, 14.198], [-7.178, -5.818, 14.209], [-2.878, -8.327, 14.197], [-4.3, -5.803, 14.2], [-5.744, -3.296, 14.223], [-1.446, -5.83, 14.21], [-2.885, -3.298, 14.222], [-4.328, -10.786, 14.209], [-0.013, -3.335, 14.222], [-1.42, -0.827, 14.223], [0.018, -8.336, 14.221], [-7.198, -12.473, 15.357], [-5.796, -9.921, 15.29], [-7.178, -7.477, 15.326], [-2.892, -9.951, 15.319], [-4.315, -7.474, 15.277], [-5.692, -4.977, 15.297], [-1.462, -7.532, 15.293], [-2.881, -4.997, 15.319], [-4.341, -2.429, 15.365], [-0.039, -5.033, 15.36], [-1.441, -2.484, 15.357], [0.056, -0.006, 15.364], [-5.822, -11.515, 16.462], [-4.369, -9.096, 16.459], [-5.7, -6.62, 16.47], [-1.429, -9.209, 16.491], [-2.878, -6.699, 16.462], [-4.249, -4.096, 16.485], [-0.066, -6.757, 16.472], [-1.47, -4.155, 16.478], [-2.87, -1.612, 16.479], [-7.275, -9.125, 16.479], [0.028, -1.688, 16.469], [-7.077, -4.18, 16.468], [-5.585, -12.118, 18.725], [-7.715, -13.904, 18.722], [-7.0, -16.617, 18.648], [-6.211, -19.35, 18.673], [-9.646, -15.879, 18.662], [-8.942, -18.498, 18.657], [-8.21, -21.14, 18.711], [-11.568, -17.805, 18.667], [-10.942, -20.431, 18.644], [-10.282, -23.057, 18.676], [-13.683, -19.74, 18.684], [-12.931, -22.385, 18.644], [-12.237, -15.105, 18.649], [-6.702, -20.842, 20.842], [-8.742, -12.754, 20.845], [-8.07, -15.473, 20.83], [-7.377, -18.164, 20.821], [-10.719, -14.679, 20.826], [-10.054, -17.389, 20.829], [-9.393, -20.064, 20.828], [-12.7, -16.623, 20.831], [-12.068, -19.321, 20.825], [-11.393, -21.976, 20.842], [-6.082, -13.574, 20.847], [-5.415, -16.257, 20.841], [-13.355, -23.914, 20.84], [-5.624, -12.016, 22.942], [-7.618, -13.934, 22.942], [-6.953, -16.62, 22.942], [-6.289, -19.306, 22.942], [-9.612, -15.853, 22.942], [-8.947, -18.539, 22.942], [-8.282, -21.225, 22.942], [-11.606, -17.772, 22.942], [-10.941, -20.458, 22.942], [-10.276, -23.144, 22.942], [-13.599, -19.69, 22.942], [-12.935, -22.376, 22.942], [-12.27, -15.086, 22.942], [-6.732, -20.841, 25.098], [-8.726, -12.783, 25.098], [-8.061, -15.469, 25.098], [-7.396, -18.155, 25.098], [-10.719, -14.702, 25.098], [-10.055, -17.388, 25.098], [-9.39, -20.074, 25.098], [-12.713, -16.62, 25.098], [-12.049, -19.306, 25.098], [-11.384, -21.992, 25.098], [-6.067, -13.551, 25.098], [-5.402, -16.237, 25.098], [-13.378, -23.911, 25.098]]}, "notes_on_the_results": {"warnings": ["The ceramic itself would cleave for less than the work of adhesion, at 5.44 J/m².", "By PET-MAD's energies of known phases, these two would react, by 0.19 eV an atom. This is their contact before any new phase has grown."]}, "run_times": ["search of a film's placings with PET-MAD (148 atoms): 73 s on 16 vCPUs (AMD EPYC).", "r²SCAN+rVV10 relaxation of a slab, 5 runs (52 to 148 atoms): 42 to 596 s each on 16 vCPUs (AMD EPYC, Intel Xeon)."]}